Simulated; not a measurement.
{"formula": "Cs3Fe2Cl9", "space_group": "P-3m1", "property": "altermagnetism and spin splitting", "method": {"name": "r²SCAN+U+rVV10 (U = 2.5 eV on Fe)", "program": "dft", "known_error": "Its classing of a given order agreed with a second analysis for all 137 antiferromagnets in our tests, so it is as sure as the calculated order and structure."}, "notes": ["The remaining notes are on the crystal's structure and ground state.", "A real form can lie above another if it is made at high pressure or temperature. DFT can also misrank two forms, as r²SCAN puts rutile above anatase, and hcp Co above bcc.", "In our tests on five chlorides and bromides, the gap in r²SCAN with a U was up to 1.5 eV too narrow.", "r²SCAN+U+rVV10 can choose the wrong magnetic order, or give one to a crystal that really has none."], "structure": {"cell": {"a": 7.1, "c": 8.819}, "sites": [["Cs", "1a", 0, 0, 0], ["Cs", "2d", "1/3", "2/3", 0.3394], ["Fe", "2d", "1/3", "2/3", 0.8194], ["Cl", "3e", 0.5, 0, 0], ["Cl", "6i", 0.1747, 0.8253, 0.684]], "relaxed_in": "r²SCAN+U+rVV10 (U = 2.5 eV on Fe)", "starting_structure": "a calculated one from the Materials Project"}, "values": {"is_altermagnet": false, "largest_spin_moment_within_a_sphere_μB": 3.98}, "measured": ["Measured on Cs3Fe2Cl9 (hexagonal, P63/mmc): ordered moment 4.23 μB (for Fe, 1.6 K, powder neutron diffraction)."], "ground_state": {"method": "r²SCAN+U+rVV10", "program": "dft", "energy_above_hull_meV_per_atom": 29, "magnetic_order": "antiferromagnetic"}, "notes_on_the_results": {"notes": ["In the calculated order, spins are opposed in all of the Fe–Fe pairs at 5.19 Å and in all at 6.97 Å. The real crystal's pattern can be another.", "It isn't an altermagnet, since an inversion takes one spin's atoms to the other's, which makes the two spins' bands the same at every k-point. None of the orders that were searched is one.", "The remaining notes are on the crystal's structure and ground state.", "The crystal lies 29 meV per atom above another structure of this formula, a measured one (COD 4031468) in space group P6_3/mmc."]}}